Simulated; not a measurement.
{"formula": "Mn2GeS4", "space_group": "Fd-3m", "property": "electric field gradients and quadrupole couplings", "method": {"name": "r²SCAN", "program": "dft", "known_error": "In our tests on 74 crystals, none a known magnet or with a U, 83 quadrupole couplings lay typically 10% from the measured ones, but small ones can be far off, and in four salts with nearly degenerate d orbitals Fe's Mössbauer splittings were mostly 1.6 to 3 times too large."}, "notes": ["The gradients are for atoms at rest. Vzz is the tensor's principal value of largest size. A coupling is the size of eQVzz/h, for the isotope's tabulated quadrupole moment Q (Stone, IAEA, INDC(NDS)-0833, 2021).", "The gradients are those of the magnetic state, whose order, uneven filling of the orbitals or slight distortion can give a site a gradient or an asymmetry that the structure's symmetry forbids. Where it makes a site's atoms differ, the largest is given. An NQR line leaves out the hyperfine field of that order, which would split it.", "The remaining notes are on the crystal's structure and ground state.", "r²SCAN can give a metal moments that are too large, or that the real one lacks, and can choose the wrong order."], "caution": "Some of these results are doubtful; see the notes after them.", "values": {"sites": {"Mn": {"Vzz_1e21_V_per_m2": 2.29, "asymmetry": 0.12, "Vzz_axis": "along ⟨111⟩", "isotope": "55Mn", "quadrupole_coupling_size_MHz": 18.2, "highest_NQR_line_MHz": 5.46}, "Ge": {"Vzz_1e21_V_per_m2": -0.07, "asymmetry": 0.48, "isotope": "73Ge", "quadrupole_coupling_size_MHz": 0.352, "highest_NQR_line_MHz": 0.058}, "S": {"Vzz_1e21_V_per_m2": 16.6, "asymmetry": 0.02, "isotope": "33S", "quadrupole_coupling_size_MHz": 27.8, "highest_NQR_line_MHz": 13.9}}}, "structure": {"origin_choice": 2, "cell": {"a": 10.283}, "sites": [["Mn", "16c", 0, 0, 0], ["Ge", "8b", 0.375, 0.375, 0.375], ["S", "32e", 0.2475, 0.2475, 0.2475]], "relaxed_in": "r²SCAN", "starting_structure": "a calculated one from the Alexandria database"}, "ground_state": {"method": "r²SCAN", "program": "dft", "energy_above_hull_meV_per_atom": 74, "magnetic_order": "antiferromagnetic"}, "notes_on_the_results": {"notes": ["Among the atoms of Mn, Vzz lies along 4 different directions.", "By Löwdin's projections, Mn's d orbitals hold 5.35 electrons, and dxy + dx²−y² − (dxz + dyz)/2 − dz² is +0.04, with z along the axis of Vzz. These counts move charge from anions to cations, so they compare only between sites with like neighbours, and to about 0.03 electron. A positive imbalance makes Vzz more positive, but uneven p orbitals, which aren't counted, often outweigh it.", "At Ge and S, a coarser mesh of k-points may change the gradient by up to a quarter, or by 0.04 × 10²¹ V/m² where it is small.", "The remaining notes are on the crystal's structure and ground state.", "Another structure of this formula, in space group Pnma, lies 74 meV per atom below the crystal.", "The ground state's bands, in r²SCAN, touch or overlap only slightly, and that functional can close a real gap."]}, "run_times": {"this_property": ["r²SCAN single point with electric field gradients, 2 runs (28 atoms, spin-polarised): 50 s (96 k-points) and 1.7 min (245 k-points) on 16 vCPUs.", "r²SCAN single point (28 atoms, 245 k-points, spin-polarised): 1.8 min on 16 vCPUs (AMD EPYC).", "Together these used 70 vCPU-minutes."]}}